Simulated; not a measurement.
{"formula": "CrAu5", "space_group": "C2/m", "property": "magnetic ground state among collinear orders", "method": {"name": "r²SCAN", "program": "dft", "known_error": "On metals of V to Ni other than oxides and halides in our tests, it told rightly whether a magnet has a net moment or is an antiferromagnet in 82 of 96, made strong magnets' net moments 14% too large on average, and gave moments to 13 of 22 that have no magnetic order. Its competing phases and elements may have used any of our builds. Put on one zero, their energies agreed within 0.13 meV per atom in nine of ten, but about one magnetic run in fifty ended in another state."}, "notes": ["The moments are spins alone, and a site's is that within a sphere whose radius is about 0.4 of its atom's shortest bond.", "A label such as Au1 counts that element's sites, in the structure's order.", "The values with spin–orbit coupling rest on a further run, with no atom moved and the spins started along c. All the others leave it out.", "r²SCAN puts the magnetic metals Cr, Fe and Co too low in energy beside many of their compounds, so one that has been made can seem unstable, most of all where that element is among its competing phases.", "Plain r²SCAN's moments in the antiferromagnetic metals that we tested were about right where the measured ones are large, but 1 to 2 μB too high where those are about 2 μB or less. Plain r²SCAN also gives moments, small or large, to many metals that have no magnetic order."], "caution": "Some of these results are doubtful; see the notes after them.", "values": {"magnetic_order": "antiferromagnetic", "kind_of_order_is_decided_in_this_method": true, "net_moment_μB_per_formula_unit": 0.0, "site_moments_μB": {"Cr": [3.82, -3.82], "Au1": [0.04, -0.04]}, "with_spin_orbit": {"sizes_of_spin_moments_μB": {"Cr": 3.81}}, "without_it_on_the_same_k_points": {"sizes_of_spin_moments_μB": {"Cr": 3.83}}, "list_of_orders": [{"order": "the ground state's order (spins opposed in all of the Cr–Cr pairs at 5.00 Å, all at 5.02 Å and half at 5.04 Å)", "energy_meV_per_magnetic_atom": -42}, {"order": "spins opposed in all of the Cr–Cr pairs at 5.00 Å, none at 5.02 Å and all at 5.04 Å", "energy_meV_per_magnetic_atom": -16.1}, {"order": "spins opposed in none of the Cr–Cr pairs at 5.00 Å, none at 5.02 Å and all at 5.04 Å", "energy_meV_per_magnetic_atom": -15.2}, {"order": "spins opposed in none of the Cr–Cr pairs at 5.00 Å, all at 5.02 Å and half at 5.04 Å", "energy_meV_per_magnetic_atom": -10.3}, {"order": "parallel spins", "energy_meV_per_magnetic_atom": 0}]}, "structure": {"cell": {"a": 5.001, "b": 8.73, "c": 4.989, "beta": 108.56}, "sites": [["Cr", "2a", 0, 0, 0], ["Au", "2d", 0, 0.5, 0.5], ["Au", "4g", 0, 0.333, 0], ["Au", "4h", 0, 0.1632, 0.5]], "relaxed_in": "r²SCAN", "starting_structure": "a calculated one from the Alexandria database"}, "ground_state": {"method": "r²SCAN", "program": "dft", "energy_above_hull_meV_per_atom": 19}, "notes_on_the_results": {"notes": ["By their coarse meshes of k-points, the list's energies can be several meV off.", "Spins are opposed in all of the Cr–Cr pairs at 4.99 Å and in half at 5.03 Å. The spins form alternating (1 1 −1) layers, 3.7 Å apart.", "This is the lowest state found from six collinear starts. The list's distances and energies, per Cr, are from rougher runs with fewer k-points, on the structure relaxed from parallel spins. With the two compared states relaxed and with the full k-points, this state lies 58 meV per Cr below parallel spins. The list leaves out further states, from −6.5 up.", "In its magnetic order, a distortion strains the crystal by up to 1.1%, which is averaged out in the structure that is given."]}}